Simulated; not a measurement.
{"formula": "ZnNiO2", "space_group": "R-3m", "property": "surface energy and band edges", "of": {"face": "(1 0 -1 7)", "termination": "half a plane of O, with half a plane of Ni at 0.39 Å, half a plane of O at 0.79 Å and Zn at 1.21 Å beneath it as cut"}, "method": {"name": "r²SCAN+U (U = 2.4 eV on Ni) on a slab, with HSE06 for the band edges that are marked so", "program": "dft"}, "notes": ["The cut isn't flat, but goes round some atoms.", "The cut breaks 21.5 Zn–O (2.12 Å) and 8.6 Ni–O (2.10 Å) bonds per nm², for the two new faces together.", "With a U, the d or f electrons at a face may have several states, and no other was sought.", "The slab is bare and stoichiometric. A learned potential (PET-OMat) chose its cut and starting positions, from which r²SCAN+U relaxed it, with its middle held.", "The remaining notes are on the crystal's structure and ground state.", "In our tests on oxides of divalent Mn or Ni, the gap in r²SCAN with a U was mostly too narrow, by up to 1.8 eV.", "r²SCAN+U can choose the wrong magnetic order, or give one to a crystal that really has none."], "caution": "Some of these results are doubtful; see the notes after them.", "values": {"surface_energy_J_per_m2": null, "ionisation_energy_eV": null, "electron_affinity_eV": null}, "structure": {"cell": {"a": 2.991, "c": 14.633}, "sites": [["Zn", "3a", 0, 0, 0], ["Ni", "3b", 0, 0, 0.5], ["O", "6c", 0, 0, 0.2488]], "relaxed_in": "r²SCAN+U (U = 2.4 eV on Ni)", "starting_structure": "a calculated one from the Alexandria database", "slab": {"atoms": 88, "thickness_A": 17.9, "surface_cell": {"a": 2.99, "b": 15.53, "gamma": 90.0}}}, "ground_state": {"method": "r²SCAN+U", "program": "dft", "energy_above_hull_meV_per_atom": 61, "magnetic_order": "antiferromagnetic"}, "notes_on_the_results": {"notes": ["The slab, or the cell that it's set against, may not have kept the crystal's state of spins and orbitals, since the slab has under a quarter of that cell's gap. So its figures are unreliable, and none is given as a value."], "on_the_method": {"known_error": "None applies, since it gives no value."}}, "run_times": {"this_property": ["The learned potential PET-OMat, first guess at the structure, which DFT may not use (8 atoms): 10 s on 4 vCPUs (AMD EPYC).", "The learned potential PET-OMat, screening and relaxations of candidate slabs, 3 runs (at most 96 atoms): from 30 s (1 face) to 1.8 min (12 faces) on 16 vCPUs (Intel Xeon), summing to 2.9 min.", "r²SCAN+U relaxation in a fixed cell (40 atoms, 12 k-points, spin-polarised, cell with vacuum, 4 steps): 62 s on 4 vCPUs (AMD EPYC).", "r²SCAN+U relaxation in a fixed cell, 11 runs (spin-polarised, cell with vacuum): from 46 s (64 atoms, 12 k-points, 4 steps) to 11 min (88 atoms, 39 k-points, 4 steps) on 16 vCPUs, summing to 32 min.", "r²SCAN+U single point, 2 runs (spin-polarised): 22 s (8 atoms, 420 k-points) and 1.7 min (40 atoms, 14 k-points, cell with vacuum) on 4 vCPUs (Intel Xeon).", "r²SCAN+U single point, 16 runs (spin-polarised): from 10 s (16 atoms, 120 k-points) to 13 min (88 atoms, 76 k-points, cell with vacuum) on 16 vCPUs, summing to 51 min.", "r²SCAN+U single point (8 atoms, 168 k-points, spin-polarised): 10 s on 4 vCPUs (AMD EPYC 9R45).", "r²SCAN+U single point with band energies, 5 runs (spin-polarised, cell with vacuum): from 2.4 min (48 atoms, 30 k-points, bands at 27 k-points) to 31 min (88 atoms, 76 k-points, bands at 27 k-points) on 16 vCPUs (Intel Xeon), summing to 57 min.", "r²SCAN+U single point with band energies (8 atoms, 98 k-points, bands at 1 k-point, spin-polarised): 7 s on 4 vCPUs (Intel Xeon).", "HSE06 single point with band energies (8 atoms, 98 k-points, bands at 1 k-point, spin-polarised): 11 s on 16 vCPUs (Intel Xeon).", "HSE06 single point, 5 runs (spin-polarised, cell with vacuum): from 3.9 min (40 atoms, 10 k-points) to 42 min (56 atoms, 14 k-points) on 16 vCPUs (Intel Xeon), summing to 84 min.", "Together these used 61 vCPU-hours.", "These runs were for 5 cuts of its faces together."]}}